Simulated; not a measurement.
{"formula": "Bi2AmO4I", "space_group": "P4/mmm", "property": "magnetic ordering temperature, exchange couplings and magnons", "method": {"name": "r²SCAN fit to collinear orders' energies, with a classical Monte Carlo", "program": "The DFT code and UppASD 6.0.2", "known_error": "Our tests had too few crystals with such spins to give its error."}, "notes": ["The couplings are from the energies of collinear orders, with the relaxed crystal held. 14 runs were made, in cells of up to 32 atoms. The k-meshes have 32 to 75 points.", "The Curie–Weiss temperature is much rougher than an ordering temperature, and can have the wrong sign where couplings compete.", "With the same couplings, quantum spins S would have mean-field and Curie–Weiss temperatures (S + 1)/S times as large as these classical ones.", "The remaining notes are on the crystal's structure and ground state.", "Nearly all the compounds of Am from which the hull is built are copies of like elements' compounds, so a missing competing phase is likelier than usual.", "A partly filled 5f shell has several states in r²SCAN, and a calculation can end in one that is up to 0.1 eV per atom above the lowest, with another gap and another ranking of the magnetic orders. In our tests against measurement, r²SCAN bound trivalent americium too weakly, by about 0.8 eV for each Am atom, and tetravalent by 0.4. So it can make americium divalent where it really isn't.", "The ground state's moments on americium are the spins alone, without the orbital moments that spin–orbit coupling brings. In trivalent americium, the usual kind, the orbital moment cancels the spin, so americium may really have no moment.", "r²SCAN puts the filled 5f levels of americium too high and the empty ones too low, so the real gap may be much wider than r²SCAN's, as it was by 1.5 to 2 eV in our tests of three dioxides.", "With spin–orbit coupling a gap in r²SCAN is usually too narrow, so it needn't be nearer the real one than the gap without.", "r²SCAN can choose the wrong magnetic order, or give one to a crystal that really has none."], "caution": "Some of these results are doubtful; see the notes after them.", "structure": {"cell": {"a": 3.963, "c": 9.734}, "sites": [["Bi", "2g", 0, 0, 0.2584], ["Am", "1c", 0.5, 0.5, 0], ["O", "4i", 0, 0.5, 0.1489], ["I", "1d", 0.5, 0.5, 0.5]], "relaxed_in": "r²SCAN", "starting_structure": "a guess, made by putting other elements into another crystal's structure, with its cell estimated from like compounds, by learned potentials and a fit to DFT's volumes"}, "values": {"neel_temperature_K": null}, "ground_state": {"method": "r²SCAN", "program": "dft", "energy_above_hull_meV_per_atom": 0, "magnetic_order": "antiferromagnetic"}, "notes_on_the_results": {"notes": ["Because of the f moments of Am, none of the figures below is given as a value.", "They are fitted to E = −Σ J e·e over pairs of unit vectors, so a positive J favours parallel spins. There are 4 couplings, out to 9.7 Å, which take in those of longer bonds. Of the couplings, 1 is too small to tell from none, and taken as none. The fit misses the energies by 0.04 meV per spin, where those energies span 10 meV per spin. The spins are Am 6.0 μB, by the orders' net moments. Spin–orbit coupling is left out, and the functional describes the f moments of Am badly, so what follows may be far from the truth.", "The chief couplings in meV, each with the first atom's number of such neighbours and how their spins lie: Am–Am −2.57 (4 at 3.96 Å, opposed), −0.28 (4 at 5.60 Å, parallel), +0.04 (4 at 7.93 Å, parallel).", "All of one atom's couplings add up to: Am +9.31 meV. In such a sum each counts as positive where it favours this order. In the model, parallel spins lie 10 meV per spin above this order, with the structure held.", "In the model this order is stable against every small turn, so no spiral, canting or other order lies lower.", "In a classical Monte Carlo (UppASD) it orders at 14 K, against 36 K in mean field. In one direction its order has next to no stiffness, since its layers or chains are hardly coupled or since couplings cancel, and a lone layer or chain of such spins never quite orders. So the Monte Carlo's figure is only an estimate: the temperature at which the order spreads across the finite sample that was simulated, or across one of its layers. Whether and where the real crystal orders would depend on its anisotropy and on quantum fluctuations, which are left out. The Curie–Weiss temperature is −44 K for these classical spins.", "Magnons, by UppASD's linear spin-wave theory without anisotropy: their band is 3.2 meV wide, and long waves travel at 1.3 km/s in the fastest direction. The long waves' speed in the slowest direction couldn't be settled."]}, "run_times": {"this_property": ["r²SCAN single point, 10 runs (16 atoms, spin-polarised): from 23 s (72 k-points) to 1.9 min (64 k-points) on 4 vCPUs, summing to 12 min.", "r²SCAN single point, 4 runs (32 atoms, spin-polarised): from 45 s (32 k-points) to 1.8 min (45 k-points) on 16 vCPUs (Intel Xeon), summing to 4.8 min.", "UppASD, classical Heisenberg Monte Carlo temperature scan with the model's ground state and spin waves (2 spins and 12 couplings per cell, supercells of some thousands of spins): 23 s on 16 vCPUs (Intel Xeon).", "Together these used 2.1 vCPU-hours."]}}